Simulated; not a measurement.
{"formula": "MgCdTeSe", "space_group": "R3m", "property": "refractive index and optical absorption", "method": {"name": "r²SCAN with spin–orbit coupling, by independent particles, with the shift that would give HSE06's gap without the coupling, and without excitons, local fields or phonons", "program": "dft", "known_error": "In our tests it missed 15 measured gaps of compounds of Tl, Pb or Bi by 0.4 eV on average, mostly too low, and eight refractive indices were 4% too high."}, "notes": ["Each transition is smeared by 0.1 eV, which limits how well an onset is placed.", "The onsets share the error of HSE06's gap. In our tests on 150 semiconductors to which it gave 1 to 4 eV, HSE06 missed the measured gap by 0.3 eV on average, and was up to about 1 eV too narrow in ionic ones.", "The remaining notes are on the crystal's structure and ground state.", "The gap in r²SCAN+rVV10 is typically 20 to 30% too narrow, by our tests.", "With spin–orbit coupling a gap in r²SCAN+rVV10 is usually too narrow, so it needn't be nearer the real one than the gap without."], "caution": "Some of these results are doubtful; see the notes after them.", "values": {"refractive_index_at_long_wavelengths": 2.4, "electronic_permittivity": 5.78, "refractive_index_at_589_nm": 2.61, "refractive_index_at_589_nm_by_polarisation": {"across c": 2.61, "along c": 2.63}, "birefringence_at_long_wavelengths": 0.001, "birefringence_at_589_nm": 0.021, "abbe_number": null, "onset_of_direct_absorption_at_1_per_μm_eV": 1.89, "onset_above_band_gap_eV": 0.32, "onset_of_direct_absorption_at_10_per_μm_eV": 3.34, "direct_absorption_at_589_nm_per_μm": 1.8, "efficiency_of_an_ideal_solar_cell_0.5_μm_thick_by_direct_absorption_percent": 22.1}, "structure": {"cell": {"a": 4.409, "c": 21.656}, "sites": [["Mg", "3a", 0, 0, 0], ["Cd", "3a", 0, 0, 0.4864], ["Te", "3a", 0, 0, 0.8709], ["Se", "3a", 0, 0, 0.364]], "relaxed_in": "r²SCAN+rVV10", "starting_structure": "a calculated one from the Alexandria database"}, "ground_state": {"method": "r²SCAN+rVV10", "program": "dft", "energy_above_hull_meV_per_atom": 72, "magnetic_order": "none"}, "notes_on_the_results": {"notes": ["Every transition is moved up by 0.27 eV, which without the coupling would make the least direct gap 1.83 eV, as in HSE06. The coupling narrows r²SCAN's least direct gap by 0.26 eV, to 1.30 eV, which the shift makes 1.57 eV. It narrows r²SCAN's band gap by 0.26 eV, and the same change turns the 1.83 eV in HSE06 into 1.57 eV.", "Direct absorption that is under 1 per μm, but can still matter in a thick piece, begins at the least direct gap of 1.57 eV.", "Some polarisation reaches 1 per μm at 1.77 eV, and at 2.10 eV all of them do, a spread of 0.33 eV. By axis, it is first reached at 1.77 eV across c and 2.10 eV along c.", "Up to 9 eV, the mean ε₂, smoothed, has peaks of 10 at 5.3 eV and 8.5 at 6.8 eV.", "Light of 589 nm lies above the direct gap, so the index there is the real part of a complex one, which we haven't tested and which can change fast with the wavelength. The mean index rises by 0.1103 from 656 to 486 nm, for an Abbe number of 14.6, which doesn't count, since the crystal absorbs at or near those wavelengths.", "Sunlight (AM1.5G) offers 26.6 mA/cm² above the band gap of 1.57 eV, of which a film 500 nm thick on a mirror, with no reflection at its front, absorbs 19.1. With only the radiative loss of a perfect absorber with that gap, a film's efficiency would be 22.1%.", "Without the coupling, by the same functional and shift, absorption would reach 1 per μm at 1.94 eV, which is 0.11 eV above its band gap of 1.83 eV; the spread between polarisations would be 0.57 eV; at 589 nm the absorption would be 1.5 per μm and the index 2.61; a film's efficiency would be 21.3%."]}, "run_times": {"this_property": ["r²SCAN single point, 2 runs (4 atoms): 7 s (108 k-points) and 10 s (338 k-points) on 4 vCPUs (AMD EPYC).", "r²SCAN single point with band energies, 2 runs (4 atoms, 108 k-points): 6 s (bands at 3 k-points) and 11 s (bands at 68 k-points) on 4 vCPUs (AMD EPYC).", "HSE06 single point with band energies (4 atoms, 108 k-points, bands at 1 k-point): 10 s on 16 vCPUs (AMD EPYC).", "r²SCAN+SOC single point with band energies (4 atoms, 108 k-points, with a search for the band edges over many further k-points): 8 s on 16 vCPUs (AMD EPYC).", "r²SCAN+SOC single point with independent-particle optics (4 atoms, 196 k-points, 24,500-point k-mesh for the optics, 44 empty bands): 9.7 min on 32 vCPUs (AMD EPYC).", "r²SCAN single point with independent-particle optics (4 atoms, 196 k-points, 24,500-point k-mesh for the optics, 22 empty bands): 3.2 min on 16 vCPUs (AMD EPYC).", "r²SCAN single point with independent-particle optics (4 atoms, 196 k-points, 22 empty bands): 2.6 min on 4 vCPUs (AMD EPYC).", "Together these used 6.3 vCPU-hours."]}}